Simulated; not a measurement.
{"formula": "NaSr3TaO6", "space_group": "R-3c", "property": "dielectric response", "method": {"name": "r²SCAN perturbation theory, at 0 K", "program": "dft", "known_error": "In our tests against measurements, in r²SCAN, electronic permittivities under 5, in transition metals' compounds, were typically 10% off (4 crystals), and static ones under 20 were 4% off (85, mostly measured at room temperature)."}, "notes": ["The indices and the reflectance, at normal incidence, hold well below the gap and above the vibrations, and the polarisability is by Clausius and Mossotti's relation. A single permittivity is a mean over directions, and the single index and the reflectance follow from the mean electronic permittivity. The principal indices are listed lowest first, and the birefringence is their spread.", "Tensors have x along a and y in the plane of a and b, and a Born tensor is that of the atom at its site's listed position, with a row for each direction of the field.", "The listed frequencies are harmonic, at Γ and transverse, with each degenerate set given once. Stability away from Γ wasn't calculated.", "The values leave out spin–orbit coupling.", "The remaining notes are on the crystal's structure and ground state.", "In a wide-gap oxide of Ti, V, Nb, Ta, Mo or W, the gap in r²SCAN is typically 0 to 15% below the measured edge of absorption, by our tests."], "structure": {"cell": {"a": 9.789, "c": 11.582}, "sites": [["Na", "6a", 0, 0, 0.25], ["Sr", "18e", 0.3509, 0, 0.25], ["Ta", "6b", 0, 0, 0], ["O", "36f", 0.0257, 0.1789, 0.4006]], "relaxed_in": "r²SCAN", "starting_structure": "a calculated one from the Materials Project"}, "values": {"static_permittivity": 16.4, "electronic_permittivity": 3.63, "ionic_permittivity": 12.7, "refractive_index": 1.91, "principal_refractive_indices": [1.881, 1.918, 1.918], "birefringence": 0.038, "reflectance_below_the_gap": 0.097, "electronic_polarisability_Å3_per_formula_unit": 17.9, "static_permittivity_tensor": [[18.4, 0, 0], [0, 18.4, 0], [0, 0, 12.2]], "electronic_permittivity_tensor": [[3.68, 0, 0], [0, 3.68, 0], [0, 0, 3.54]], "born_charges_e": [{"site": "Na", "mean": 0.98, "tensor": [[0.82, 0, 0], [0, 0.82, 0], [0, 0, 1.29]]}, {"site": "Sr", "mean": 2.5, "tensor": [[2.45, 0, 0], [0, 2.69, 0.38], [0, 0.36, 2.36]]}, {"site": "Ta", "mean": 6.07, "tensor": [[6.25, 0.05, 0], [-0.05, 6.25, 0], [0, 0, 5.71]]}, {"site": "O", "mean": -2.42, "tensor": [[-2.07, 0.47, -0.4], [0.4, -2.85, 0.9], [-0.38, 0.89, -2.35]]}], "infrared_active_frequencies_cm-1": [94, 95, 117, 154, 154, 175, 197, 219, 263, 289, 300, 307, 336, 368, 467, 474, 525], "permittivity_that_each_adds": [0.4, 0.03, 0.18, 0.2, 0.41, 4.96, 0.19, 0.13, 0.0, 0.91, 2.2, 1.77, 0.08, 0.22, 0.47, 0.08, 0.49], "other_optical_frequencies_cm-1": [112, 114, 118, 124, 140, 156, 171, 172, 187, 199, 214, 220, 231, 275, 313, 390, 391, 395, 412, 430, 522, 543, 583, 722, 724], "highest_polar_longitudinal_frequency_cm-1": 644}, "ground_state": {"method": "r²SCAN", "program": "dft", "energy_above_hull_meV_per_atom": 0, "magnetic_order": "none"}, "notes_on_the_results": {"notes": ["Of the 12.7 that the ions add to the mean permittivity, 4.96 comes from the vibration at 175 cm⁻¹ (kinetic energy 43% Sr, 31% O and 22% Na), 2.20 from that at 300 cm⁻¹ (78% O and 16% Ta) and 1.77 from that at 307 cm⁻¹ (66% O and 27% Na). The lowest vibration that adds 0.1 or more is at 94 cm⁻¹ (69% Sr and 26% Ta), and adds 0.40. The polar vibrations' mean frequency, weighted by what each adds and taken over inverse squares, is 200 cm⁻¹.", "The lowest optical vibration's kinetic energy is 69% Sr and 26% Ta, and the highest one's 100% O.", "The structure's symmetry forbids piezoelectricity."]}, "run_times": {"this_property": ["r²SCAN DFPT Γ-point phonons, permittivity and Born charges with their ground state (22 atoms, 32 k-points, further k-points of its own for the field's response): 47 s on 16 vCPUs (Intel Xeon)."]}}